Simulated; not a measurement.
{"material": "amorphous Hf₂La₂O₇ on 4H-SiC", "family": "amorphous insulators on GaN and silicon carbide", "design": {"channel": "4H-SiC", "host": "Hf", "guest": "La", "share": 0.5, "nitrogen": 0}, "what": "one cell of amorphous Hf₂La₂O₇", "formula": "Hf18La18O63", "method": "Quenched from the melt with the learned potential PET-MAD, which also gave the vibrations, and relaxed with its cell in r²SCAN (our DFT code). The gap with vibrations is from one snapshot, so its difference from the gap at rest is noisy. A gap is at Γ. It passes over one filled level for every 20 anions, and up to as many empty ones that are spread over fewer than ten atoms. The optical permittivity is from r²SCAN in VASP.", "check_against_measurements": {"summary": "Barriers for holes were compared with 18 photoemission values from three groups, mostly of simple oxides on GaN. A change of insulator within one group's values was 0.63 eV off, against 1.03 eV for predicting no change, but among the metal oxides alone it was hardly better than predicting no change. Barriers for electrons failed the same check (1.6 eV off, no better than no change), and oxynitrides, the interface's own dipole and the other properties are unchecked.", "properties": {"barrier for holes": {"bar": "missed, with an error in a change of 0.63 eV, where 0.5 was allowed and predicting no change gives 1.03", "least_change_taken_as_resolved": "0.65 eV"}}, "failed": {"barrier for electrons": "an error in a change of 1.63 eV, against a bar of 0.50 and 1.60 for predicting no change"}}, "known_limit": "Against 12 measured cases on GaN and SiC, ten of this method's conduction edges were within about 0.8 eV, as often high as low. MgO's was about 3 eV too low, and that of an oxide of Al and Ti 1.5 eV too high. So a change in the barrier for electrons between insulators was no better than predicting none.", "caveats": ["By our own rule, a cell is partly crystallised if its cations' strongest Bragg peak is over half a perfect crystal's. Glassy ones have 0.15 to 0.4 of it, and some lie between.", "The hybrid's gaps of these glasses can miss those of real films by about 2 eV either way. Silica's is 9.9 eV against a measured 8.9 (Afanas'ev and Stesmans, 2000), and MgO's barriers on GaN are 2.3 eV for holes and 0.1 for electrons, against a measured 1.2 and 2.8 (Supardan and colleagues, 2019)."], "quench_ps": 14.4, "partly_crystallised": false, "density_g_cm3": 7.615, "optical_permittivity_zz": 4.164, "gap_ev": {"r2scan": 3.974, "hse06": 5.005, "dielectric_dependent_pbe0": 5.668, "dielectric_dependent_pbe0_with_vibrations": 5.715}, "cations": {"Hf": {"anions_around": 5.944, "median_bond_angstrom": 2.095}, "La": {"anions_around": 7.167, "median_bond_angstrom": 2.486}}, "largest_force_left_ev_angstrom": 0.033, "structure_from_learned_potential": {"lattice_angstrom": [[11.326, 0.0, 0.0], [0.0, 11.326, 0.0], [0.0, 0.0, 11.326]], "sites_fractional": [["La", 0.4277, 0.2365, 0.5732], ["La", 0.6791, 0.7221, 0.4942], ["O", 0.0489, 0.9733, 0.4905], ["Hf", 0.8421, 0.1315, 0.9639], ["Hf", 0.9141, 0.58, 0.3747], ["O", 0.9932, 0.4246, 0.3004], ["La", 0.604, 0.191, 0.2162], ["Hf", 0.8013, 0.6865, 0.1009], ["O", 0.4936, 0.4533, 0.5496], ["O", 0.6765, 0.3067, 0.4856], ["La", 0.4181, 0.6225, 0.1932], ["O", 0.1589, 0.6816, 0.6416], ["O", 0.8795, 0.5167, 0.0674], ["Hf", 0.1332, 0.7319, 0.159], ["O", 0.8397, 0.2762, 0.0646], ["O", 0.7351, 0.4513, 0.8836], ["O", 0.4527, 0.8371, 0.1134], ["La", 0.0765, 0.4084, 0.102], ["O", 0.2458, 0.2257, 0.8186], ["O", 0.8094, 0.9672, 0.847], ["Hf", 0.363, 0.5606, 0.5895], ["La", 0.734, 0.3462, 0.6821], ["O", 0.1941, 0.8315, 0.0182], ["O", 0.9701, 0.0349, 0.0364], ["O", 0.5471, 0.6103, 0.3509], ["O", 0.6832, 0.0883, 0.0238], ["O", 0.4245, 0.0547, 0.6867], ["O", 0.9854, 0.2157, 0.5474], ["Hf", 0.3135, 0.2683, 0.2675], ["O", 0.0849, 0.8855, 0.2539], ["La", 0.6135, 0.0766, 0.7916], ["O", 0.0236, 0.6576, 0.8332], ["Hf", 0.7365, 0.804, 0.785], ["O", 0.2165, 0.2503, 0.1093], ["Hf", 0.6033, 0.4421, 0.394], ["La", 0.8669, 0.2755, 0.3788], ["La", 0.1058, 0.3268, 0.7009], ["La", 0.1472, 0.0511, 0.1335], ["O", 0.9106, 0.487, 0.7091], ["Hf", 0.4347, 0.878, 0.6291], ["O", 0.0375, 0.5047, 0.5165], ["O", 0.2759, 0.4618, 0.7049], ["La", 0.8841, 0.9362, 0.2811], ["La", 0.3869, 0.2109, 0.9712], ["Hf", 0.9902, 0.6428, 0.6461], ["La", 0.2163, 0.604, 0.8597], ["O", 0.6428, 0.5859, 0.0786], ["O", 0.0807, 0.6317, 0.3044], ["O", 0.4418, 0.6985, 0.6563], ["O", 0.2801, 0.5865, 0.4417], ["O", 0.7166, 0.1031, 0.6053], ["O", 0.2162, 0.1503, 0.6052], ["O", 0.2641, 0.0348, 0.9486], ["O", 0.1822, 0.5855, 0.0644], ["O", 0.8107, 0.6898, 0.9132], ["O", 0.9386, 0.7119, 0.4893], ["La", 0.4061, 0.945, 0.3133], ["Hf", 0.6548, 0.0277, 0.4613], ["O", 0.5017, 0.1154, 0.4235], ["O", 0.4847, 0.0064, 0.9482], ["La", 0.1539, 0.7895, 0.4499], ["O", 0.5532, 0.2658, 0.7392], ["O", 0.5623, 0.3281, 0.0434], ["O", 0.6159, 0.8928, 0.6838], ["O", 0.2555, 0.44, 0.2355], ["O", 0.0579, 0.4291, 0.895], ["O", 0.3118, 0.8993, 0.506], ["O", 0.7654, 0.8592, 0.1083], ["O", 0.7614, 0.1062, 0.3389], ["O", 0.0727, 0.0065, 0.7704], ["O", 0.8996, 0.8027, 0.7018], ["O", 0.9725, 0.7452, 0.0848], ["O", 0.4126, 0.1482, 0.1684], ["O", 0.2882, 0.7558, 0.2616], ["O", 0.6061, 0.8042, 0.9168], ["O", 0.4695, 0.3418, 0.3184], ["O", 0.0107, 0.1396, 0.3016], ["Hf", 0.9036, 0.5291, 0.8828], ["Hf", 0.12, 0.1275, 0.4497], ["O", 0.7655, 0.5225, 0.4555], ["O", 0.3173, 0.8761, 0.7783], ["O", 0.389, 0.6788, 0.9405], ["O", 0.7822, 0.9008, 0.4581], ["Hf", 0.6064, 0.9245, 0.0665], ["O", 0.2177, 0.3087, 0.4271], ["Hf", 0.3606, 0.8683, 0.9541], ["Hf", 0.7161, 0.411, 0.0668], ["La", 0.995, 0.8586, 0.9054], ["Hf", 0.2409, 0.0533, 0.7626], ["O", 0.8349, 0.2034, 0.8031], ["O", 0.7061, 0.3875, 0.2494], ["O", 0.5395, 0.8792, 0.4689], ["O", 0.8173, 0.6923, 0.279], ["Hf", 0.1582, 0.4732, 0.3844], ["O", 0.595, 0.9789, 0.237], ["O", 0.2501, 0.1017, 0.3253], ["La", 0.9088, 0.0182, 0.6395], ["La", 0.5711, 0.604, 0.8748], ["O", 0.6846, 0.6556, 0.7031]]}, "structure_after_r2scan": {"lattice_angstrom": [[11.248, 0.007, 0.126], [0.007, 11.434, -0.303], [0.126, -0.303, 11.405]], "sites_fractional": [["La", 0.4262, 0.247, 0.591], ["La", 0.6684, 0.7302, 0.5031], ["O", 0.0456, 0.9725, 0.4867], ["Hf", 0.8446, 0.1274, 0.9662], ["Hf", 0.9108, 0.5892, 0.3695], ["O", 0.9878, 0.426, 0.2924], ["La", 0.6069, 0.1973, 0.2191], ["Hf", 0.8014, 0.6908, 0.1033], ["O", 0.4769, 0.452, 0.5452], ["O", 0.6847, 0.3196, 0.4934], ["La", 0.4001, 0.5841, 0.2347], ["O", 0.1676, 0.6686, 0.6277], ["O", 0.8846, 0.521, 0.0671], ["Hf", 0.1386, 0.7293, 0.1537], ["O", 0.8515, 0.2789, 0.0625], ["O", 0.743, 0.4448, 0.8878], ["O", 0.4379, 0.8674, 0.1052], ["La", 0.0728, 0.4002, 0.0966], ["O", 0.2466, 0.2242, 0.8264], ["O", 0.8054, 0.9638, 0.8514], ["Hf", 0.3485, 0.5692, 0.5841], ["La", 0.7456, 0.3332, 0.6904], ["O", 0.1953, 0.8171, 0.0064], ["O", 0.9709, 0.0336, 0.0369], ["O", 0.546, 0.609, 0.3682], ["O", 0.6841, 0.0917, 0.031], ["O", 0.4251, 0.0603, 0.6879], ["O", 0.983, 0.2151, 0.5522], ["Hf", 0.3141, 0.2642, 0.2709], ["O", 0.0922, 0.8837, 0.2516], ["La", 0.6153, 0.078, 0.7889], ["O", 0.0281, 0.6558, 0.8269], ["Hf", 0.7305, 0.8003, 0.7912], ["O", 0.2156, 0.2413, 0.115], ["Hf", 0.6055, 0.445, 0.4044], ["La", 0.8742, 0.2788, 0.3846], ["La", 0.1077, 0.3209, 0.7059], ["La", 0.1484, 0.0471, 0.1357], ["O", 0.9136, 0.4842, 0.709], ["Hf", 0.4314, 0.885, 0.6206], ["O", 0.0235, 0.5034, 0.508], ["O", 0.2719, 0.4595, 0.6993], ["La", 0.8859, 0.9353, 0.2818], ["La", 0.3895, 0.2042, 0.9747], ["Hf", 0.9938, 0.637, 0.6427], ["La", 0.2168, 0.5969, 0.8671], ["O", 0.6489, 0.5833, 0.086], ["O", 0.0813, 0.6302, 0.2978], ["O", 0.4457, 0.708, 0.6143], ["O", 0.2822, 0.5768, 0.4266], ["O", 0.714, 0.1085, 0.6029], ["O", 0.2137, 0.1524, 0.6095], ["O", 0.2608, 0.03, 0.9459], ["O", 0.1932, 0.5748, 0.0675], ["O", 0.81, 0.688, 0.9157], ["O", 0.9469, 0.7142, 0.4918], ["La", 0.4057, 0.9476, 0.3102], ["Hf", 0.6539, 0.038, 0.4535], ["O", 0.5028, 0.1332, 0.4254], ["O", 0.4889, 0.008, 0.9371], ["La", 0.154, 0.7896, 0.4433], ["O", 0.5552, 0.2714, 0.7491], ["O", 0.5688, 0.3286, 0.0463], ["O", 0.6167, 0.8864, 0.6868], ["O", 0.2491, 0.4295, 0.2347], ["O", 0.0582, 0.4295, 0.8941], ["O", 0.3064, 0.9072, 0.5046], ["O", 0.7611, 0.8602, 0.1106], ["O", 0.765, 0.1127, 0.3361], ["O", 0.0703, 0.0018, 0.7669], ["O", 0.8956, 0.7933, 0.7051], ["O", 0.9758, 0.7461, 0.0841], ["O", 0.4163, 0.147, 0.1685], ["O", 0.2911, 0.7512, 0.2608], ["O", 0.6058, 0.8024, 0.9266], ["O", 0.4666, 0.3569, 0.3099], ["O", 0.0144, 0.1366, 0.3065], ["Hf", 0.906, 0.531, 0.883], ["Hf", 0.1193, 0.1246, 0.4536], ["O", 0.7613, 0.5385, 0.4527], ["O", 0.3166, 0.8808, 0.7675], ["O", 0.3922, 0.6858, 0.9065], ["O", 0.7823, 0.9096, 0.4584], ["Hf", 0.6038, 0.9319, 0.0661], ["O", 0.208, 0.3092, 0.4275], ["Hf", 0.3632, 0.8676, 0.9431], ["Hf", 0.7222, 0.4115, 0.0726], ["La", 0.996, 0.8561, 0.9042], ["Hf", 0.2385, 0.0523, 0.7632], ["O", 0.8393, 0.1918, 0.8061], ["O", 0.7096, 0.3875, 0.2537], ["O", 0.5399, 0.8947, 0.4662], ["O", 0.8211, 0.7034, 0.2797], ["Hf", 0.1478, 0.4673, 0.3822], ["O", 0.597, 0.9838, 0.241], ["O", 0.2523, 0.1008, 0.3263], ["La", 0.9034, 0.0073, 0.6384], ["La", 0.5784, 0.5958, 0.8867], ["O", 0.6736, 0.6505, 0.7138]]}, "run_times": ["r²SCAN and HSE06 on the channel's crystal in our DFT code (8 atoms): 8 s on 16 vCPUs (Intel Xeon).", "melt, quench and vibrations of the glass with PET-MAD, 6 runs (99 atoms): 818 to 2,254 s each on 4 vCPUs (AMD EPYC, Intel Xeon).", "r²SCAN relaxation of the glass in our DFT code, 6 runs (99 atoms): 129 to 934 s each on 16 vCPUs (AMD EPYC, Intel Xeon).", "levels of the glass in our DFT code, once with HSE06 and twice with dielectric-dependent PBE0, 6 runs (99 atoms): 466 to 1,230 s each on 16 vCPUs (AMD EPYC, Intel Xeon).", "melt and quench of the insulator on the channel with PET-MAD, 10 runs (268 atoms): 567 to 1,858 s each on 16 vCPUs (AMD EPYC, Intel Xeon).", "r²SCAN relaxation of the stack in our DFT code, 10 runs (364 atoms): 276 to 1,226 s each on 16 vCPUs (AMD EPYC, Intel Xeon)."]}